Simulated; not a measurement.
{"formula": "Ag5ScF8", "space_group": "C2", "property": "spin–orbit splittings at the band edges", "method": {"name": "r²SCAN with spin–orbit coupling", "program": "dft", "known_error": "In our tests on 11 semiconductors with no atom heavier than tellurium, r²SCAN's split-off energies were typically 5% under the measured ones (in Carrier and Wei, arXiv:cond-mat/0403409), while its gaps are usually too narrow, and its spin splittings have had only one test against measurement (Sakano et al., arXiv:1205.3005)."}, "notes": ["The bands, and so the gap, were made self-consistent with spin–orbit coupling, with no atom moved.", "Coordinates of k are in the reciprocal axes of the conventional cell.", "The remaining notes are on the crystal's structure and ground state.", "r²SCAN puts Cu's and Ag's filled d levels too high, so such a compound's gap is typically 1 to 2 eV too narrow, and can close."], "caution": "Some of these results are doubtful; see the notes after them.", "values": {"r²SCAN_gap_without_the_coupling_eV": 1.36, "r²SCAN_gap_with_the_coupling_eV": 1.28, "valence_top_at": "near k = (0.84, 0.02, −0.01)", "conduction_bottom_at": "Γ", "valence_spin_splitting_meV": 21, "valence_spin_splitting_coefficient_α_eV_Å": 0.1, "conduction_spin_splitting_meV": 0, "conduction_spin_splitting_coefficient_α_eV_Å": "under 0.05"}, "structure": {"cell": {"a": 9.285, "b": 7.385, "c": 7.308, "beta": 125.32}, "sites": [["Ag", "2a", 0, 0, 0], ["Ag", "4c", 0.1649, 0.2396, 0.5366], ["Ag", "4c", 0.1527, 0.4824, 0.9844], ["Sc", "2b", 0, 0.7411, 0.5], ["F", "4c", 0.0013, 0.7457, 0.2223], ["F", "4c", 0.0999, 0.1983, 0.8356], ["F", "4c", 0.1863, 0.5468, 0.6514], ["F", "4c", 0.1976, 0.9225, 0.6272]], "relaxed_in": "r²SCAN", "starting_structure": "a calculated one from the Alexandria database"}, "ground_state": {"method": "r²SCAN", "program": "dft", "energy_above_hull_meV_per_atom": 29, "magnetic_order": "none"}, "notes_on_the_results": {"notes": ["r²SCAN's gap with the coupling, 1.28 eV, is well under HSE06's with spin–orbit coupling, 2.72, which can make the spin splittings many times too large.", "Without the coupling, neither edge is a threefold level that lies clear of the other bands, so no split-off energy is given.", "Spins at the valence edge: the band's two branches lie 21 meV apart. The edge lies 0.138 Å⁻¹ from the zone-boundary point k = (1, 0, 0), where time reversal makes them meet, and 6.3 meV higher than the band there. Near that point they part by 2αk, with a linear coefficient α of 0.10 eV Å roughly along [3 0 1], 0.07 along [0 1 0], and next to nothing at right angles to both. The spins mix Rashba's pattern with a radial one. Their component along any one axis makes up at most 83% of their squared length, with each direction of k weighted by its splitting squared. But the spin–orbit field that splits the branches keeps less to one axis than the spins do, since they follow it more fully along some axes than along others. The field's share, which is the largest α² over the sum of α² along α's three principal axes, is 69%, and counts as the overall share. Rashba's pattern makes up 47% of the spins' squared length, with the same weights.", "Spins at the conduction edge: the band's two branches lie within 1 meV of each other. Near Γ they have no splitting that is linear in k, or one with a coefficient under 0.05 eV Å. The fit gives about 0.011, which is too small to be resolved here.", "The remaining notes are on the crystal's structure and ground state.", "Another structure of this formula, one built by analogy with a form of TlAg₅F₈, in space group I-4, lies 13 meV per atom below the crystal."]}, "run_times": {"this_property": ["r²SCAN+SOC single point with band energies (14 atoms, 45 k-points, with a search for the band edges over many further k-points): 40 s on 16 vCPUs (AMD EPYC)."]}}